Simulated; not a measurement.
{"formula": "Tb2Ti2O5S2", "space_group": "I4/mmm", "property": "quasiparticle band gap", "method": {"name": "G₀W₀ from r²SCAN with our DFT code's correction for the incomplete basis, without phonons or spin–orbit coupling", "program": "Our DFT code, with the basis correction from", "known_error": "In our tests on 28 compounds of Ti, V or Cr, G₀W₀ from r²SCAN with the basis correction and the self-energy's diagonal alone missed 9 measured band gaps by 0.3 eV on average (by 6% in the median) and by 0.9 at worst, and was too wide in 7 and too narrow in 2. It lay from 0.27 eV below to 2.61 eV above the 19 measured optical gaps, which excitons can lower, and differed from them by 32% in the median. Spin–orbit coupling was included in 24 of those tests."}, "notes": ["Excitons absorb light below this gap: by some tens of meV in a covalent semiconductor, by up to several tenths of an eV in an oxide, and by 1 to 4 eV where molecular ions or separate groups, such as NO₂⁻ or VO₄³⁻, hold them.", "Coordinates of k are in the reciprocal axes of the conventional cell.", "The remaining notes are on the crystal's structure and ground state.", "Tb is calculated as trivalent, with its 4f electrons held in the core, so their moment and levels are left out. Its PAW file is pslibrary's, regenerated with an added f projector that was set by agreement with VASP."], "caution": "Some of these results are doubtful; see the notes after them.", "values": {"band_gap_eV": 2.3, "gap_type": "direct, or nearly so", "valence_top_at": "zone-boundary point k = (0, 0, 1)", "conduction_bottom_at": "zone-boundary point k = (0, 0, 1)", "least_direct_gap_eV": 2.3, "numerical_error_eV": 0.25, "quasiparticle_weight_at_valence_top": 0.78, "quasiparticle_weight_at_conduction_bottom": 0.74, "gap_between_the_same_states_in_r²SCAN_eV": 1.08, "gap_between_the_same_states_with_bare_exchange_eV": null}, "structure": {"cell": {"a": 3.778, "c": 22.951}, "sites": [["Tb", "4e", 0, 0, 0.3339], ["Ti", "4e", 0, 0, 0.0783], ["O", "2a", 0, 0, 0], ["O", "8g", 0, 0.5, 0.099], ["S", "4e", 0, 0, 0.2046]], "relaxed_in": "r²SCAN", "starting_structure": "a measured one from the Crystallography Open Database"}, "ground_state": {"method": "r²SCAN", "program": "our DFT code", "energy_above_hull_meV_per_atom": 0, "band_gap_eV": 1.08, "magnetic_order_without_4f_moments": "none"}, "notes_on_the_results": {"notes": ["Other k-points, in another valley or along a flat band, lie so near an edge in energy that whether the gap is direct is too close to tell. Taken at face value, the valence band is 0.01 eV lower at Γ than at the zone-boundary point k = (0, 0, 1), and the conduction band is about as high at Γ as at the zone-boundary point k = (0, 0, 1).", "In r²SCAN the valence-band top is at Γ, where G₀W₀'s band is too near its own top to tell which is higher.", "In r²SCAN the conduction-band bottom is at Γ, where G₀W₀'s band is too near its own bottom to tell which is lower.", "On 147 k-points, with the screening and the empty bands cut off at 100 eV, G₀W₀'s gap is an unconverged 2.69 eV between the final edge states. Extrapolating the mesh, from 72 and 147 points, changes that by −0.01 eV. Our DFT code's own correction for the incomplete basis, taken from two further runs on that finer mesh, one without it and one with it and with the program's own choice of bands and screening cutoff, changes it by −0.39 eV. An edge lies between the mesh's points, where the correction is interpolated. The numerical error is about ±0.25 eV, mostly from the basis. The basis's share of that error isn't measured for this crystal, but is taken as 40% of the correction, and at least 0.25 eV.", "An edge lies at a k-point that only the coarser mesh has, so the gap with bare exchange isn't given.", "G₀W₀ more than doubles r²SCAN's gap, so it depends more than usual on that start. In our tests on 14 such crystals (with an extrapolated basis), a start from HSE06 gave 0.1 to 1.3 eV more, with a median of 0.45.", "The compact d levels of Ti converge very slowly with the basis in GW, so where they form a band edge, the gap rests on our DFT code's correction for that basis, and may be off by a few tenths of an eV. Its accuracy isn't established for Ti, where the error may be larger.", "The 4f electrons of Tb are held in the core, so this is the gap between the other bands, and any 4f level inside it is missed.", "As is usual, this G₀W₀ takes only the self-energy's diagonal, and linearises the quasiparticle equation. The weights Z are from the runs without the basis correction.", "Our DFT code gives the quasiparticle levels and their correction for the basis, and our own scripts extrapolate them in k-points and interpolate them onto a denser mesh of k-points.", "The remaining notes are on the crystal's structure and ground state.", "Tb's filled 4f level can really lie above the anions' bands, and narrow the gap greatly. Tb₂O₃'s measured optical gap is 3.8 eV (quoted by Gillen et al., arXiv:1208.0503), while in our test HSE06 gave 5.1 with Tb's 4f shell frozen."]}, "run_times": {"this_property": ["Our DFT code, G₀W₀@r²SCAN quasiparticle energies with their ground state, 2 runs (11 atoms, 416 bands, 100 eV screening cutoff): 10 s (72 k-points) and 22 s (147 k-points) on 16 vCPUs (AMD EPYC).", "Our DFT code, r²SCAN single point with band energies (11 atoms, 72 k-points, bands at 29 k-points): 7 s on 4 vCPUs (AMD EPYC).", "Our DFT code, G₀W₀@r²SCAN quasiparticle energies without the basis correction, with their ground state (11 atoms, 147 k-points, 416 bands, 100 eV screening cutoff): 1.9 min on 4 vCPUs (Intel Xeon).", "Our DFT code, G₀W₀@r²SCAN quasiparticle energies with the basis correction, with their ground state (11 atoms, 147 k-points, 266 bands, 100 eV screening cutoff): 1.9 min on 4 vCPUs (Intel Xeon).", "Together these used 24 vCPU-minutes."]}}